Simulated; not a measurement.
{"formula": "Gd2Ni3Si5", "space_group": "Ibam", "property": "electric field gradients and quadrupole couplings", "method": {"name": "r²SCAN", "program": "our DFT code", "known_error": "In our tests on 74 crystals, none a known magnet or with a U, 83 quadrupole couplings lay typically 10% from the measured ones, but small ones can be far off, and in four salts with nearly degenerate d orbitals Fe's Mössbauer splittings were mostly 1.6 to 3 times too large."}, "notes": ["The gradients are for atoms at rest. Vzz is the tensor's principal value of largest size. A coupling is the size of eQVzz/h, for the isotope's tabulated quadrupole moment Q (Stone, IAEA, INDC(NDS)-0833, 2021). A site's number counts its element's sites in the structure's order.", "Spin–orbit coupling is left out, which can move the gradients at and beside Gd. In our tests it moved some heavy elements' by next to nothing, and Bi's in Bi₂Se₃ by over half.", "The gradient at Gd is less sure than the known error says: in our tests on three metals, Gd's was 0.4 to 1.6 times the measured one.", "The gradients are those of the magnetic state, whose order, uneven filling of the orbitals or slight distortion can give a site a gradient or an asymmetry that the structure's symmetry forbids. Where it makes a site's atoms differ, the largest is given. An NQR line leaves out the hyperfine field of that order, which would split it.", "The remaining notes are on the crystal's structure and ground state.", "r²SCAN can choose the wrong magnetic order in a metal."], "caution": "Some of these results are doubtful; see the notes after them.", "values": {"sites": {"Gd": {"Vzz_1e21_V_per_m2": 5.52, "asymmetry": 0.72, "Vzz_axis": "at 64° to its shortest bond (to Si)", "isotope": "155Gd", "quadrupole_coupling_size_MHz": 170, "highest_NQR_line_MHz": 92.0}, "Ni1": {"Vzz_1e21_V_per_m2": 2.16, "asymmetry": 0.72, "isotope": "61Ni", "quadrupole_coupling_size_MHz": 8.48, "highest_NQR_line_MHz": 4.59}, "Ni2": {"Vzz_1e21_V_per_m2": -0.62, "asymmetry": 0.85, "isotope": "61Ni", "quadrupole_coupling_size_MHz": 2.42, "highest_NQR_line_MHz": 1.35}, "Si1": {"Vzz_1e21_V_per_m2": -2.48, "asymmetry": 0.4}, "Si2": {"Vzz_1e21_V_per_m2": -3.59, "asymmetry": 0.34}, "Si3": {"Vzz_1e21_V_per_m2": -3.08, "asymmetry": 0.13}}}, "structure": {"cell": {"a": 9.556, "b": 11.134, "c": 5.658}, "sites": [["Gd", "8j", 0.2373, 0.3693, 0], ["Ni", "4a", 0, 0, 0.25], ["Ni", "8j", 0.1126, 0.6332, 0], ["Si", "4b", 0.5, 0, 0.25], ["Si", "8g", 0, 0.236, 0.25], ["Si", "8j", 0.1496, 0.1081, 0]], "relaxed_in": "r²SCAN", "starting_structure": "a calculated one from the Open Quantum Materials Database"}, "ground_state": {"method": "r²SCAN", "program": "our DFT code", "energy_above_hull_meV_per_atom": 0, "magnetic_order": "antiferromagnetic", "kind_of_order_is_decided_in_this_method": false}, "notes_on_the_results": {"notes": ["The gradient at Ni1 and Ni2 is less sure than the known error says. In our repeats of gradients over 0.3 × 10²¹ V/m² that passed our other checks, our DFT code's and VASP's sizes differed by over a quarter at 17 of 48 sites of Ni and 12 of 44 of Ir, against 4% of all others.", "At Ni1, Ni2, Si1, Si2 and Si3, a coarser mesh of k-points may change the gradient by up to a quarter, or by 0.04 × 10²¹ V/m² where it is small.", "Where the asymmetry is near 1, Vzz's sign and axis say little.", "The remaining notes are on the crystal's structure and ground state.", "The magnetic order is undecided, since the lowest states are too close to rank with confidence."]}, "run_times": {"this_property": ["Our DFT code, r²SCAN single point with electric field gradients, 2 runs (40 atoms, spin-polarised): 2.2 min (90 k-points) and 4.1 min (168 k-points) on 16 vCPUs (AMD EPYC)."]}}